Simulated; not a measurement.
{"formula": "KNb5O13", "space_group": "Pbcm", "property": "effective masses", "method": {"name": "r²SCAN without spin–orbit coupling or phonons, as the bare bands' conductivity masses, averaged over each edge's carriers at 300 K", "program": "The DFT code and BoltzTraP2 26.3.1", "known_error": "We have no test on bands as narrow as its holes', whose masses depend strongly on the functional, and whose real carriers often hop as small polarons, while in our tests the electrons' masses of 12 semiconductors were 8% off HSE06's."}, "notes": ["A carrier's mass is the harmonic mean over directions.", "The distance to the next band is the least at one k-point, among the states within 0.1 eV of the edge.", "Values are capped at 50 mₑ. A heavier mass is only rough, and the interpolation's noise can make it far too light.", "Coordinates of k are in the reciprocal axes of the conventional cell.", "The remaining notes are on the crystal's structure and ground state.", "The gap in r²SCAN is typically 20 to 30% too narrow, by our tests."], "values": {"electron_mass_mₑ": 2.4, "electron_masses_by_direction_mₑ": {"along c": 1.3, "along b": 2.6, "along a": 9.7}, "electron_density_of_states_mass_mₑ": 4.5, "effective_density_of_conduction_states_at_300_K_per_cm3": 2.4e+20, "conduction_bottom_at": "near k = (0, 0.42, 0)", "distance_to_the_next_conduction_band_eV": 0.0, "hole_mass_mₑ": 3.1, "hole_masses_by_direction_mₑ": {"along a": 1.4, "along b": 3.9, "along c": "over 50"}, "hole_density_of_states_mass_mₑ": 4.3, "effective_density_of_valence_states_at_300_K_per_cm3": 2.2e+20, "valence_top_at": "Γ", "distance_to_the_next_valence_band_eV": 0.0}, "structure": {"cell": {"a": 5.693, "b": 10.778, "c": 16.814}, "sites": [["K", "4d", 0.2106, 0.1744, 0.25], ["Nb", "4c", 0.324, 0.25, 0], ["Nb", "8e", 0.1671, 0.5653, 0.0766], ["Nb", "8e", 0.3411, 0.6325, 0.6369], ["O", "4d", 0.368, 0.8455, 0.25], ["O", "8e", 0.091, 0.5168, 0.6363], ["O", "8e", 0.1284, 0.7181, 0.1268], ["O", "8e", 0.1286, 0.107, 0.504], ["O", "8e", 0.3571, 0.6232, 0.5125], ["O", "8e", 0.406, 0.2474, 0.11], ["O", "8e", 0.4076, 0.0047, 0.6364]], "relaxed_in": "r²SCAN", "starting_structure": "a measured one from the Crystallography Open Database"}, "ground_state": {"method": "r²SCAN", "program": "dft", "energy_above_hull_meV_per_atom": 0, "magnetic_order": "none"}, "notes_on_the_results": {"notes": ["Holes, whose edge lies at Γ: 1.43 mₑ along a, 3.91 along b and 160 along c, with a harmonic mean of 3.11. Their density-of-states mass, with all bands and valleys, is 4.26 mₑ. At the edge's own wavevector, the next band lies 0.01 eV lower. Among the states within 0.1 eV of the edge, that vertical distance falls to zero."]}, "run_times": {"this_property": ["r²SCAN single point with band energies, 9 runs (76 atoms, 12 k-points): from 9 s (bands at 1 k-point) to 4.1 min (bands at 160 k-points) on 16 vCPUs, summing to 17 min.", "BoltzTraP2, band interpolation and Boltzmann transport (76 atoms, 24 bands, 580 irreducible k-points): 9 s on 4 vCPUs (Intel Xeon).", "Together these used 4.6 vCPU-hours."]}}